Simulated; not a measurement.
{"formula": "LaB3O6", "space_group": "C2/c", "property": "dielectric response", "method": {"name": "r²SCAN perturbation theory, at 0 K", "program": "dft", "known_error": "In our tests against measurements, in r²SCAN, electronic permittivities of main-group and closed-shell compounds were typically 4% too high (65 crystals), and static ones under 20 were 4% off (85, mostly measured at room temperature)."}, "notes": ["The indices and the reflectance, at normal incidence, hold well below the gap and above the vibrations, and the polarisability is by Clausius and Mossotti's relation. A single permittivity is a mean over directions, and the single index and the reflectance follow from the mean electronic permittivity. The principal indices are listed lowest first, and the birefringence is their spread.", "Tensors have x along a and y in the plane of a and b, and a Born tensor is that of the atom at its site's listed position, with a row for each direction of the field. An element's sites are numbered in the structure's order.", "The listed frequencies are harmonic, at Γ and transverse, with each degenerate set given once. Stability away from Γ wasn't calculated.", "The remaining notes are on the crystal's structure and ground state.", "The gap in r²SCAN is typically 20 to 30% too narrow, by our tests."], "values": {"static_permittivity": 8.9, "electronic_permittivity": 3.16, "ionic_permittivity": 5.74, "refractive_index": 1.78, "principal_refractive_indices": [1.712, 1.803, 1.814], "birefringence": 0.102, "reflectance_below_the_gap": 0.078, "electronic_polarisability_Å3_per_formula_unit": 10.6, "static_permittivity_tensor": [[8.84, 0, 0.72], [0, 9.09, 0], [0.72, 0, 8.76]], "electronic_permittivity_tensor": [[3.08, 0, 0.16], [0, 3.29, 0], [0.16, 0, 3.1]], "born_charges_e": [{"site": "La", "mean": 4.17, "tensor": [[4.14, 0, 0.24], [0, 4.16, 0], [0.26, 0, 4.2]]}, {"site": "B1", "mean": 2.65, "tensor": [[2.59, 0, 0.19], [0, 2.59, 0], [0.15, 0, 2.77]]}, {"site": "B2", "mean": 2.33, "tensor": [[1.96, 0.51, 0.85], [0.51, 3.11, -0.38], [0.84, -0.31, 1.92]]}, {"site": "O1", "mean": -1.87, "tensor": [[-1.75, -0.67, -0.23], [-0.77, -1.97, -0.61], [-0.24, -0.61, -1.89]]}, {"site": "O2", "mean": -1.91, "tensor": [[-1.97, 0.42, -0.38], [0.42, -1.81, 0.36], [-0.32, 0.32, -1.94]]}, {"site": "O3", "mean": -1.96, "tensor": [[-1.6, 0.02, -0.46], [0.02, -2.71, -0.59], [-0.5, -0.61, -1.58]]}], "infrared_active_frequencies_cm-1": [144, 160, 178, 195, 201, 224, 299, 301, 336, 373, 492, 519, 579, 610, 612, 674, 751, 768, 803, 869, 945, 1037, 1090, 1159, 1284, 1377, 1399], "permittivity_that_each_adds": [0.54, 0.13, 1.43, 1.19, 0.05, 0.68, 0.06, 0.05, 0.03, 0.01, 0.03, 0.17, 0.02, 0.0, 0.1, 0.05, 0.01, 0.03, 0.1, 0.25, 0.17, 0.15, 0.04, 0.21, 0.0, 0.02, 0.2], "other_optical_frequencies_cm-1": [106, 111, 131, 149, 161, 170, 196, 204, 238, 247, 350, 352, 454, 520, 522, 540, 544, 629, 662, 755, 763, 806, 909, 911, 1075, 1089, 1178, 1199, 1411, 1417], "highest_polar_longitudinal_frequency_cm-1": 1551}, "measured": ["Measured: refractive index 1.798 (monoclinic, single crystal, at 589 nm, greatest principal value).", "Measured: refractive index 1.769 (monoclinic, single crystal, at 589 nm, middle principal value)."], "structure": {"cell": {"a": 9.943, "b": 8.177, "c": 6.515, "beta": 127.09}, "sites": [["La", "4e", 0, 0.1994, 0.25], ["B", "4e", 0, 0.7784, 0.25], ["B", "8f", 0.2264, 0.4304, 0.08], ["O", "8f", 0.1029, 0.3123, 0.9893], ["O", "8f", 0.1062, 0.1142, 0.7163], ["O", "8f", 0.2012, 0.4162, 0.4957]], "relaxed_in": "r²SCAN", "starting_structure": "a measured one from the Crystallography Open Database"}, "ground_state": {"method": "r²SCAN", "program": "dft", "energy_above_hull_meV_per_atom": 7, "magnetic_order": "none"}, "notes_on_the_results": {"notes": ["Of the 5.74 that the ions add to the mean permittivity, 1.43 comes from the vibration at 178 cm⁻¹ (kinetic energy 46% La, 43% O and 11% B), 1.19 from that at 195 cm⁻¹ (48% O and 42% La) and 0.68 from that at 224 cm⁻¹ (80% O and 16% La). The lowest vibration that adds 0.1 or more is at 144 cm⁻¹ (59% O, 30% La and 11% B), and adds 0.54. The polar vibrations' mean frequency, weighted by what each adds and taken over inverse squares, is 213 cm⁻¹.", "The lowest optical vibration's kinetic energy is 82% La and 16% O, and the highest one's 73% B and 27% O.", "The structure's symmetry forbids piezoelectricity."]}, "run_times": {"this_property": ["r²SCAN DFPT Γ-point phonons, permittivity and Born charges with their ground state (20 atoms, 48 k-points, 48-point k-mesh for the density and further k-points of its own for the field's response): 25 s on 16 vCPUs (AMD EPYC)."]}}